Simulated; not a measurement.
{"formula": "SrAg8Ga4", "space_group": "I4/mmm", "property": "Bader charges", "method": {"name": "r²SCAN, with Bader's analysis of the density", "program": "our DFT code", "known_error": "In our tests on over 100 crystals, our DFT code's and VASP's mean charges of an element differed by 0.01 e in the median, and by about 0.3 e at most, in perchlorates, where our DFT code's match a calculation with all the electrons."}, "notes": ["Sites are numbered by element in the order of the structure's list, and are given only where an element's atoms differ by 0.05 e or more.", "A Bader charge is not an oxidation state: in a salt it's usually smaller, and in an alloy it also counts how the atoms share the space.", "Our own script averages the atoms' charges, and gives any maximum of the density on a bond between two like atoms of a non-metal or metalloid to those atoms.", "Electrons between the atoms, as in an electride, count as an atom's unless the density has a maximum there."], "values": {"mean_charges_e": {"Sr": 1.4, "Ag": -0.21, "Ga": 0.07}, "charges_of_unlike_sites_e": {"Ag1": -0.13, "Ag2": -0.29}, "mean_basin_volumes_Å3": {"Sr": 18.3, "Ag": 19.3, "Ga": 16.1}}, "structure": {"cell": {"a": 9.472, "c": 5.287}, "sites": [["Sr", "2a", 0, 0, 0], ["Ag", "8i", 0.3517, 0, 0], ["Ag", "8j", 0.2799, 0.5, 0], ["Ga", "8f", 0.25, 0.25, 0.25]], "relaxed_in": "r²SCAN", "starting_structure": "a calculated one from the Alexandria database"}, "ground_state": {"method": "r²SCAN", "program": "our DFT code", "energy_above_hull_meV_per_atom": 49, "magnetic_order": "none"}, "run_times": {"this_property": ["Our DFT code, r²SCAN single point with Bader charges (13 atoms, 360 k-points): 57 s on 4 vCPUs (Intel Xeon)."]}}